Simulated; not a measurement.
{"formula": "NiRh2Te2", "space_group": "Ibam", "property": "orbital make-up of the electronic states", "method": {"name": "r²SCAN, with Löwdin's projections of the states", "program": "our DFT code", "known_error": "In our tests on 61 crystals, our DFT code and VASP agreed within 0.05 eV on a centre and 1 point on a share nine times in ten, but another choice of orbitals often changes a share by 10 to 60% of itself, and typically moves a centre by 0.1 eV, or by 0.3 for an early metal's d and 0.7 for a metal's p."}, "notes": ["Our DFT code projects the states on free atoms' orbitals, made orthogonal by Löwdin's method, and our own script averages over energy, so counts and shares are approximate.", "A shell's centre is the mean energy of the middle 80% of its filled states, over all its element's atoms, and its marks are the means around their 10% and 90% points. Its count includes its share of the bonds, so a formally empty shell has one too.", "Energies are from the Fermi level, and states are counted down to −12 eV, or −17 for Te 5s and Te 5p. A shell may have gaps between its marks, so its centre is a mean and needn't be a level. Weight in a distant band can pull a mark far out, and the centre too.", "Densities of states are of both spins, and are converged to about 5%, except beside narrow peaks and in dips. Those at the Fermi level are averaged over about 0.1 eV, so beside a steep edge they take in its tail.", "The rest of the states lies in shells that aren't named, such as most elements' outer s, or in no orbital, as between the atoms. Most metals' empty p shells aren't projected on, so their neighbours' counts and shares take in part of that weight.", "These states are calculated without spin–orbit coupling, which would split Te 5p."], "values": {"filled_shells": {"Ni 3d": {"electrons_per_atom": 8.9, "centre_eV": -1.98, "lower_mark_eV": -3.8, "upper_mark_eV": -0.8}, "Rh 4d": {"electrons_per_atom": 8.4, "centre_eV": -2.39, "lower_mark_eV": -5.0, "upper_mark_eV": -0.8}, "Te 5s": {"electrons_per_atom": 1.7, "centre_eV": -12.67, "lower_mark_eV": -13.7, "upper_mark_eV": -7.1}, "Te 5p": {"electrons_per_atom": 4.0, "centre_eV": -4.94, "lower_mark_eV": -6.8, "upper_mark_eV": -1.6}}, "states_at_the_fermi_level_per_eV_per_atom": 0.34, "mean_states_per_eV_per_atom_in_ranges_from_the_fermi_level": {"−1.5 to 0 eV": 1.2, "−0.3 to 0 eV": 0.49, "0 to 0.3 eV": 0.35, "0 to 1.5 eV": 0.46}, "shares_at_the_fermi_level_percent": {"Rh 4d": 52, "Te 5p": 22, "Ni 3d": 15, "Te 5s": 3, "the rest": 7}, "states_at_the_fermi_level_per_eV_per_atom_of_its_element": {"Ni 3d": 0.26, "Rh 4d": 0.45, "Te 5s": 0.029, "Te 5p": 0.19}}, "structure": {"cell": {"a": 6.337, "b": 10.803, "c": 5.075}, "sites": [["Ni", "4a", 0, 0, 0.25], ["Rh", "8j", 0.1345, 0.3916, 0], ["Te", "8j", 0.2346, 0.1464, 0]], "relaxed_in": "r²SCAN", "starting_structure": "a calculated one from the Open Quantum Materials Database"}, "ground_state": {"method": "r²SCAN", "program": "our DFT code", "energy_above_hull_meV_per_atom": 32, "magnetic_order": "none"}, "notes_on_the_results": {"notes": ["Within 1.5 eV of the Fermi level the density of states, per eV and atom and averaged over about 0.1 eV, is highest (2.33) at the lower end of that range. Within 1.5 eV of the Fermi level it is lowest (0.33) at +0.05 eV."]}, "run_times": {"this_property": ["Our DFT code, r²SCAN single point with density of states (10 atoms, 8×8×8 k-mesh, 14×14×14 k-mesh for the density of states): 44 s on 16 vCPUs (AMD EPYC)."]}}